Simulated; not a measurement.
{"formula": "Li2ZnGeO4", "space_group": "Pmn2_1", "property": "spontaneous polarisation and its reversal", "method": {"name": "r²SCAN, by the Berry phase along a path from a relaxed non-polar structure, at 0 K", "program": "The DFT code, with our own scripts for that structure, the path, the branch and the barrier", "known_error": "In our tests on 22 ferroelectric phases, the polarisation at 0 K was typically 28% from the one measured at finite temperature and usually too high, by half or more in all five with barriers under 5 meV per atom. At worst it was 6.6 times the measured one in SrBi₂Ta₂O₉ and 3.5 times in Sn₂P₂S₆, or 1.9 and 2.3 times other published values, which we took up only after seeing those misses. No measurement tests the barrier or the field."}, "notes": ["The polarisation is the change from the reference, a non-polar structure halfway to the reversed crystal, on the one branch that the Berry phase follows over 7 points of a path from there to the crystal, which are interpolated and not relaxed. It is the charge that this route carries, and one that moves other atoms, or turns whole molecules, can give another size or the opposite sign.", "The reference was relaxed with its symmetry held, and is given with its own axes, origin and order of sites.", "The shifts of the crystal's sites run from the reference to the crystal, and are measured from the mean of the O atoms.", "The reference is the top of the path. Another route could be easier.", "The ideal field comes from the path's steepest slope of the energy against the polarisation, with the whole crystal turning over at once. Real crystals switch at far lower fields, by moving the walls between domains, if they don't break down first.", "Of five far references that were found, DFT was given only the two that a learned potential, PET-OMat, chose after relaxing each itself. No value here is the potential's.", "References were sought only in the crystal's primitive cell. An antipolar order that needs a larger cell wasn't tried, and could lie far lower, even below the crystal.", "The remaining notes are on the crystal's structure and ground state.", "The gap in r²SCAN is typically 20 to 30% too narrow, by our tests."], "caution": "Some of these results are doubtful; see the notes after them.", "values": {"spontaneous_polarisation_μC_per_cm2": 90.7, "switching_barrier_upper_bound_meV_per_atom": 91.7, "polar_well_depth_upper_bound_meV_per_atom": 91.7, "ideal_switching_field_upper_bound_MV_per_cm": 37.2, "its_components_along_the_axes_μC_per_cm2": {"c": -90.7}, "quanta_between_branches_μC_per_cm2": {"c": 47.1}, "shifts_along_the_polarisation_Å": {"Li": 0.59, "Zn": 0.6, "Ge": 0.62, "O1": 0.05, "O2": -0.13, "O3": 0.04}, "reference_band_gap_eV": 2.53, "reference_energy_above_the_crystal_meV_per_atom": 91.7, "reference_structure": {"space_group": "Pmmn", "origin_choice": 2, "cell": {"a": 4.097, "b": 6.558, "c": 5.951}, "sites": [["Li", "4e", 0.25, 0.5018, 0.1601], ["Zn", "2a", 0.25, 0.25, 0.6722], ["Ge", "2b", 0.25, 0.75, 0.6751], ["O", "2a", 0.25, 0.25, 0.3345], ["O", "2b", 0.25, 0.75, 0.3752], ["O", "4e", 0.25, 0.5198, 0.8286]]}}, "structure": {"cell": {"a": 6.229, "b": 5.466, "c": 5.024}, "sites": [["Li", "4b", 0.2491, 0.1663, 0], ["Zn", "2a", 0, 0.3329, 0.4984], ["Ge", "2a", 0, 0.6701, 0.9941], ["O", "2a", 0, 0.3643, 0.1062], ["O", "2a", 0, 0.6699, 0.6437], ["O", "4b", 0.2307, 0.8248, 0.1091]], "relaxed_in": "r²SCAN", "starting_structure": "a calculated one from the Materials Cloud three-dimensional crystals database, as copied in the data set Massive Atomic Diversity"}, "ground_state": {"method": "r²SCAN", "program": "dft", "energy_above_hull_meV_per_atom": 0, "magnetic_order": "none"}, "notes_on_the_results": {"notes": ["The path has a gap at every point that was calculated.", "Another reference, in space group I4/mmm, lies 216 meV per atom above the crystal. Its unrelaxed path's barrier is 225 meV per atom. It gives the same polarisation.", "The search went on to far references, which take a large shear, or a shift of over 1.2 Å for some atom or 0.56 Å as a root mean square. Their paths' values are printed only for comparison, since a real crystal may well not switch by so long a route.", "A far one, in space group Pmna, lies 325 meV per atom above the crystal. Its unrelaxed path's barrier is 325 meV per atom, and it carries 50.5 μC/cm².", "A far one, in space group P-1, lies 123 meV per atom above the crystal. Its unrelaxed path's barrier is 567 meV per atom, and it carries 97.5 μC/cm²."]}, "run_times": {"this_property": ["r²SCAN relaxation, 6 runs (16 atoms): from 7 s (54 k-points, 2 steps) to 24 s (54 k-points, 11 steps) on 4 vCPUs, summing to 82 s.", "r²SCAN relaxation, 2 runs (16 atoms): 13 s (54 k-points, 17 steps) and 13 s (72 k-points, 2 steps) on 16 vCPUs (Intel Xeon).", "r²SCAN single point, 4 runs: from 7 s (8 atoms, 600 k-points) to 12 s (16 atoms, 250 k-points) on 4 vCPUs, summing to 37 s.", "r²SCAN single point (16 atoms, 280 k-points): 8 s on 16 vCPUs (AMD EPYC).", "r²SCAN single point with band energies, 3 runs (16 atoms): from 6 s (54 k-points, bands at 92 k-points) to 10 s (72 k-points, bands at 260 k-points) on 16 vCPUs, summing to 25 s.", "r²SCAN single point with band energies, 5 runs: from 4 s (8 atoms, 128 k-points, bands at 7 k-points) to 8 s (16 atoms, 60 k-points, bands at 15 k-points) on 4 vCPUs, summing to 29 s.", "r²SCAN single point with Berry-phase polarisation, 36 runs (16 atoms): from 7 s (120 k-points) to 35 s (384 k-points) on 4 vCPUs, summing to 9.5 min.", "The learned potential PET-OMat, screening of polarisation-switching paths (16 atoms, 5 paths): 29 s on 4 vCPUs (AMD EPYC).", "Together these used 66 vCPU-minutes."]}}